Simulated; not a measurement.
{"material": "amorphous La₆₆Si₁₅Hf₁₃Ba₆ oxide", "family": "amorphous high-κ oxides", "design": {"base": "La", "second": "Si", "second_percent": 15, "third": "Ba", "third_percent": 6, "fourth": "Hf", "fourth_percent": 13, "nitrogen": 0}, "nominal_atomic_percent": {"Ba": 2.3, "Hf": 4.98, "La": 25.29, "O": 61.69, "Si": 5.75}, "method": "The learned potential PET-MAD-S 1.6 cooled 6 melts of about 101 atoms (starting temperature 3600 to 4300 K) at 79 to 94 K/ps, with its pressure corrected to DFT's, to 45% of their starting temperature, and then to 300 K in a few ps. r²SCAN+rVV10 then relaxed each glass's atoms and volume at 0 K. Springs kept the hot anions from pairing. So fast a quench leaves more disorder than a real glass has, and the composition may really crystallise or unmix. VASP then calculated the cells in r²SCAN+rVV10 at one k-point, without spin. A cell counts as relaxed if no force is over 0.15 eV/Å. A learned potential proposes how the ions follow a strain or a field, and directions in which it slides are pinned. That can leave one cell's modulus a fifth too high. The moduli are Voigt's averages, an upper bound. Neighbours are counted within 1.32 times the cation's usual distance to its three nearest anions, and their means are over the cations. The mean bond length averages each kind of bond's median. The formation energy is from the elements' crystals and molecules, whose runs had their own cutoff and k-meshes, with no correction. The electrons' responses are plain r²SCAN's. The spectrum is of independent electrons on a finer mesh, with the empty bands raised by HSE06's shift. Tauc's line is fitted where α is 30,000 to 200,000 per cm, and no gap is given where it ends well below the cells' lowest transitions. The index is at 633 nm, from ε∞ in a finite field, with that spectrum's dispersion.", "check_against_measurements": {"summary": "Against measurements on dense films and bulk glasses of oxides and oxynitrides, this method's mean error, and its root-mean-square error in a change, were: density 1% low and 5% (45 cases); Young's modulus 18% low and 21% (29 cases); index 1% high and 3% (34 cases); dielectric constant κ 3% low and 37% (76 cases); Tauc gap 13% low and 23% (31 cases, and 1 with no value). Over amorphous materials of all sorts, they were 1% high and 2% for 50 bond lengths, and 1% high and 13% for 53 coordination numbers. No formation energy or thermal conductivity was compared.", "properties": {"density": {"bar": "met", "least_change_taken_as_resolved": "12%"}, "Young's modulus": {"bar": "missed, with an error in a change of 21% (23% among films), against a bar of 11% and 64% for predicting no change", "least_change_taken_as_resolved": "26%"}, "refractive index": {"bar": "missed, with an error in a change of 4.1% among films, against a bar of 3.5% and 19% for predicting no change", "least_change_taken_as_resolved": "7%"}, "dielectric constant κ": {"bar": "missed, with an error in a change of 37% (45% among films), against a bar of 15% and 90% for predicting no change", "least_change_taken_as_resolved": "57%"}, "Tauc gap": {"bar": "missed, with an error in a change of 23%, against a bar of 9% and 39% for predicting no change", "least_change_taken_as_resolved": "26%"}, "mean bond length": {"bar": "missed, with an error in a change of 2.7% among films, against a bar of 2% and 22% for predicting no change", "least_change_taken_as_resolved": "4%"}, "mean coordination number": {"bar": "missed, with an error in a change of 13% (15% among films), against a bar of 10% and 69% for predicting no change", "least_change_taken_as_resolved": "17%"}}}, "known_limit": "In the comparison with measurements, five of nine films with much La or Zr had a calculated κ of 1.6 to 1.8 times the measured one, though two of LaLuO₃ had a third too little. So a rise in κ that comes from adding either may not be real.", "density_g_per_cm3": {"mean": 6.207, "standard_error": 0.033, "cells": 6}, "youngs_modulus_gpa": {"mean": 85.505, "standard_error": 3.966, "cells": 6}, "refractive_index": {"mean": 1.994, "standard_error": 0.006, "cells": 4}, "static_dielectric_constant": {"mean": 22.685, "standard_error": 0.534, "cells": 4}, "tauc_gap_ev": {"mean": 5.3, "standard_error": 0.013, "cells": 4}, "mean_coordination": {"mean": 6.369, "standard_error": 0.066, "cells": 6}, "mean_bond_length_angstrom": {"mean": 2.383, "standard_error": 0.006, "cells": 6}, "formation_energy_ev_per_atom": {"mean": -3.631, "standard_error": 0.005, "cells": 6}, "reuss_lower_bound_on_youngs_modulus_gpa": 76.847, "neighbours": {"Ba": {"O": {"number": 7.857, "median_distance_angstrom": 2.793}}, "Hf": {"O": {"number": 5.733, "median_distance_angstrom": 2.077}}, "La": {"O": {"number": 6.896, "median_distance_angstrom": 2.489}}, "O": {"Ba": {"number": 0.293, "median_distance_angstrom": 2.793}, "Hf": {"number": 0.459, "median_distance_angstrom": 2.077}, "La": {"number": 2.832, "median_distance_angstrom": 2.489}, "Si": {"number": 0.373, "median_distance_angstrom": 1.635}}, "Si": {"O": {"number": 4.0, "median_distance_angstrom": 1.635}}}, "spectrum": {"note": "Near and below the gap it includes the defect states that so fast a quench leaves.", "photon_energy_ev": [4.3, 4.8, 5.3, 5.8, 6.3, 6.8, 7.3, 7.8, 8.3], "epsilon_2": [0.0, 0.001, 0.034, 0.328, 1.124, 2.562, 3.873, 4.023, 3.89]}, "notes_on_the_results": {"remarks": ["HSE06's highest filled and lowest empty levels at Γ, which may be a defect's, lie 5.01, 4.75, 5.19, 5.10 eV apart in the cells. It puts the six levels on each side of the gap 1.11 eV further apart, on average, than r²SCAN does.", "Tauc's line is fitted to the cells' mean r²SCAN spectrum of independent electrons, raised by that much, where α is 30,000 to 200,000 cm⁻¹. α first reaches 10,000 cm⁻¹ at 5.45 eV and 100,000 cm⁻¹ at 6.15 eV.", "The cells' own indices are 2.012, 1.985, 1.986, 1.995, and those cells' mean density is 6.225 g/cm³."]}, "run_times": ["melt and quench on the learned potential PET-MAD-S 1.6 (with VASP's single points, to correct its pressure), 6 runs (96 to 104 atoms): 8,862 to 11,194 s each on 4 vCPUs (AMD EPYC).", "r²SCAN+rVV10 relaxation in VASP, 6 runs (96 to 104 atoms): 633 to 12,178 s each on 16 vCPUs (AMD EPYC, Intel Xeon).", "r²SCAN response to a field in VASP, 4 runs (102 to 104 atoms): 2,116 to 5,273 s each on 16 vCPUs (AMD EPYC, Intel Xeon).", "r²SCAN+rVV10 force constants in VASP, 4 runs (102 to 104 atoms): 1,206 to 1,996 s each on 16 vCPUs (AMD EPYC).", "r²SCAN+rVV10 elastic constants in VASP, 6 runs (96 to 104 atoms): 1,924 to 6,174 s each on 16 vCPUs (AMD EPYC, Intel Xeon).", "HSE06 levels in VASP, 4 runs (102 to 104 atoms): 374 to 715 s each on 16 vCPUs (AMD EPYC, Intel Xeon).", "r²SCAN optical spectrum in VASP, 4 runs (102 to 104 atoms): 1,755 to 2,282 s each on 16 vCPUs (AMD EPYC)."]}